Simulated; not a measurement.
{"formula": "C6H6AgN3O4", "space_group": "P2_1/c", "property": "electric field gradients and quadrupole couplings", "method": {"name": "r²SCAN+rVV10", "program": "dft", "known_error": "In our tests on 74 crystals, 83 quadrupole couplings of various elements lay typically 10% from the measured ones, and within 25% four times in five, though small ones can be far off."}, "notes": ["The gradients are for atoms at rest. Vzz is the tensor's principal value of largest size. A coupling is the size of eQVzz/h, for the isotope's tabulated quadrupole moment Q (Stone, IAEA, INDC(NDS)-0833, 2021). A site's number counts its element's sites in the structure's order.", "Our tests had no ²H, and no ¹⁴N in a molecule. Where water or a CH₃, NH₃ or NH₄ group turns, a measured coupling is an average, and can be far smaller.", "The remaining notes are on the crystal's structure and ground state.", "r²SCAN+rVV10 puts Cu's and Ag's filled d levels too high, so such a compound's gap is typically 0.6 to 1.1 eV too narrow, and can close."], "caution": "Some of these results are doubtful; see the notes after them.", "structure": {"cell": {"a": 7.853, "b": 7.974, "c": 12.518, "beta": 93.63}, "sites": [["Ag", "4e", 0.0444, 0.2291, 0.0348], ["C", "4e", 0.0774, 0.1684, 0.2927], ["C", "4e", 0.1782, 0.6595, 0.2723], ["C", "4e", 0.3252, 0.6499, 0.0994], ["C", "4e", 0.3699, 0.5366, 0.5922], ["C", "4e", 0.4141, 0.0211, 0.6165], ["C", "4e", 0.4478, 0.7053, 0.6181], ["O", "4e", 0.2452, 0.5182, 0.5283], ["O", "4e", 0.3104, 0.1434, 0.6275], ["O", "4e", 0.4297, 0.531, 0.883], ["O", "4e", 0.4498, 0.0854, 0.1427], ["N", "4e", 0.016, 0.6677, 0.1231], ["N", "4e", 0.018, 0.6636, 0.301], ["N", "4e", 0.1796, 0.6629, 0.166], ["H", "4e", 0.2151, 0.1689, 0.3002], ["H", "4e", 0.2918, 0.6523, 0.3253], ["H", "4e", 0.2711, 0.6507, 0.0167], ["H", "4e", 0.3883, 0.2081, 0.1308], ["H", "4e", 0.446, 0.2237, 0.9333], ["H", "4e", 0.5025, 0.7038, 0.7003]], "relaxed_in": "r²SCAN+rVV10", "starting_structure": "a measured one from the Crystallography Open Database"}, "values": {"sites": {"Ag": {"Vzz_1e21_V_per_m2": -16.1, "asymmetry": 0.16}, "C1": {"Vzz_1e21_V_per_m2": -2.38, "asymmetry": 0.54}, "C2": {"Vzz_1e21_V_per_m2": -2.72, "asymmetry": 0.37}, "C3": {"Vzz_1e21_V_per_m2": 3.87, "asymmetry": 0.35}, "C4": {"Vzz_1e21_V_per_m2": 3.92, "asymmetry": 0.65}, "C5": {"Vzz_1e21_V_per_m2": 3.52, "asymmetry": 0.36}, "C6": {"Vzz_1e21_V_per_m2": 0.96, "asymmetry": 0.82}, "O1": {"Vzz_1e21_V_per_m2": -13.5, "asymmetry": 0.26, "isotope": "17O", "quadrupole_coupling_size_MHz": 8.35, "highest_NQR_line_MHz": 2.47}, "O2": {"Vzz_1e21_V_per_m2": 10.6, "asymmetry": 0.8, "isotope": "17O", "quadrupole_coupling_size_MHz": 6.57, "highest_NQR_line_MHz": 1.8}, "O3": {"Vzz_1e21_V_per_m2": -13.9, "asymmetry": 0.21, "isotope": "17O", "quadrupole_coupling_size_MHz": 8.58, "highest_NQR_line_MHz": 2.55}, "O4": {"Vzz_1e21_V_per_m2": 11.4, "asymmetry": 0.33, "isotope": "17O", "quadrupole_coupling_size_MHz": 7.06, "highest_NQR_line_MHz": 2.08}, "N1": {"Vzz_1e21_V_per_m2": 7.67, "asymmetry": 0.74, "Vzz_axis": "at 59° to its shortest bond (to C)", "isotope": "14N", "quadrupole_coupling_size_MHz": 3.79, "highest_NQR_line_MHz": 3.54}, "N2": {"Vzz_1e21_V_per_m2": -5.75, "asymmetry": 0.29, "Vzz_axis": "at 52° to its shortest bond (to C)", "isotope": "14N", "quadrupole_coupling_size_MHz": 2.84, "highest_NQR_line_MHz": 2.34}, "N3": {"Vzz_1e21_V_per_m2": -6.31, "asymmetry": 0.77, "Vzz_axis": "at 86° to its shortest bond (to C)", "isotope": "14N", "quadrupole_coupling_size_MHz": 3.12, "highest_NQR_line_MHz": 2.94}, "H1": {"Vzz_1e21_V_per_m2": 2.83, "asymmetry": 0.1, "isotope": "2H", "quadrupole_coupling_size_MHz": 0.196, "highest_NQR_line_MHz": 0.151}, "H2": {"Vzz_1e21_V_per_m2": 2.71, "asymmetry": 0.09, "isotope": "2H", "quadrupole_coupling_size_MHz": 0.187, "highest_NQR_line_MHz": 0.145}, "H3": {"Vzz_1e21_V_per_m2": 2.57, "asymmetry": 0.07, "isotope": "2H", "quadrupole_coupling_size_MHz": 0.178, "highest_NQR_line_MHz": 0.136}, "H4": {"Vzz_1e21_V_per_m2": 0.8, "asymmetry": 0.3, "isotope": "2H", "quadrupole_coupling_size_MHz": 0.056, "highest_NQR_line_MHz": 0.046}, "H5": {"Vzz_1e21_V_per_m2": 2.7, "asymmetry": 0.02, "isotope": "2H", "quadrupole_coupling_size_MHz": 0.187, "highest_NQR_line_MHz": 0.141}, "H6": {"Vzz_1e21_V_per_m2": 2.73, "asymmetry": 0.04, "isotope": "2H", "quadrupole_coupling_size_MHz": 0.188, "highest_NQR_line_MHz": 0.143}}}, "ground_state": {"method": "r²SCAN+rVV10", "program": "dft", "energy_above_hull_meV_per_atom": 221, "magnetic_order": "none"}, "notes_on_the_results": {"notes": ["By Löwdin's projections, N1's p orbital along the axis of Vzz holds 1.01 electrons, and the two across it 1.41 each on average; N2's p orbital along the axis of Vzz holds 1.54 electrons, and the two across it 1.21 each on average; N3's p orbital along the axis of Vzz holds 1.45 electrons, and the two across it 1.14 each on average. These counts move charge from anions to cations, so they compare only between sites with like neighbours, and to about 0.03 electron. In our tests such counts followed large changes of a gradient, but not always those of about 10%.", "Where the asymmetry is near 1, Vzz's sign and axis say little."]}, "run_times": {"this_property": ["r²SCAN+rVV10 single point with electric field gradients (80 atoms, 60 k-points): 37 s on 16 vCPUs (AMD EPYC).", "r²SCAN+rVV10 single point (80 atoms, 60 k-points): 65 s on 16 vCPUs (AMD EPYC).", "Together these used 27 vCPU-minutes."]}}